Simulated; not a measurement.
{"formula": "CaLa2Ir", "space_group": "R-3m", "property": "Bader charges", "method": {"name": "r²SCAN, with Bader's analysis of the density", "program": "our DFT code", "known_error": "In our tests on over 100 crystals, our DFT code's and VASP's mean charges of an element differed by 0.01 e in the median, and by about 0.3 e at most, in perchlorates, where our DFT code's match a calculation with all the electrons."}, "notes": ["A Bader charge is not an oxidation state: in a salt it's usually smaller, and in an alloy it also counts how the atoms share the space.", "Our own script averages the atoms' charges, and gives any maximum of the density on a bond between two like atoms of a non-metal or metalloid to those atoms.", "Electrons between the atoms, as in an electride, count as an atom's unless the density has a maximum there.", "The values leave out spin–orbit coupling."], "caution": "The crystal's structure or ground state is in some doubt; see the notes after the results.", "values": {"mean_charges_e": {"Ca": -0.05, "La": 1.01, "Ir": -1.98}, "mean_basin_volumes_Å3": {"Ca": 51.3, "La": 33.7, "Ir": 33.7}}, "structure": {"cell": {"a": 4.182, "c": 30.202}, "sites": [["Ca", "3a", 0, 0, 0], ["La", "6c", 0, 0, 0.2174], ["Ir", "3b", 0, 0, 0.5]], "relaxed_in": "r²SCAN", "starting_structure": "a calculated one from the Alexandria database"}, "ground_state": {"method": "r²SCAN", "program": "our DFT code", "energy_above_hull_meV_per_atom": 35, "magnetic_order": "none"}, "notes_on_the_results": {"notes": ["The remaining notes are on the crystal's structure and ground state.", "Another structure of this formula, one from Alexandria in space group R3m, lies 8 meV per atom below the crystal."]}, "run_times": {"this_property": ["Our DFT code, r²SCAN single point with Bader charges (4 atoms, 1,728 k-points): 17 s on 4 vCPUs (AMD EPYC)."]}}